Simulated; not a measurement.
{"formula": "Mg4TiN4", "space_group": "P-1", "property": "point defect", "of": {"defect": "S on N's site", "site": ["N", "2i", 0.3404, 0.3196, 0.5267]}, "method": {"name": "r²SCAN supercell at one k-point, searched from several starting structures in PBEsol, corrected for its size, and set against HSE06's band edges", "program": "VASP 6.6.1, with our DFT code for the band edges and the permittivity, and pydefect 0.10.1 for the correction"}, "notes": ["Aligned by the mean electrostatic potential, HSE06's valence-band top lies 0.58 eV below r²SCAN's, and its conduction-band bottom 0.01 eV below r²SCAN's, whose gap is 2.22 eV with the supercell's settings. Unless it is said below, a deep level stays put while those edges move, so its depth changes by that edge's shift.", "The remaining notes are on the crystal's structure and ground state.", "The gap in r²SCAN is typically 20 to 30% too narrow, by our tests."], "caution": "Some of these results are doubtful; see the notes after them.", "structure": {"cell": {"a": 5.424, "b": 5.443, "c": 8.218, "alpha": 70.68, "beta": 83.59, "gamma": 68.87}, "sites": [["Mg", "2i", 0.2267, 0.3235, 0.2957], ["Mg", "2i", 0.2366, 0.5549, 0.9259], ["Mg", "2i", 0.242, 0.9793, 0.0867], ["Mg", "2i", 0.2548, 0.7401, 0.5028], ["Ti", "2i", 0.2222, 0.1072, 0.7301], ["N", "2i", 0.0063, 0.9148, 0.696], ["N", "2i", 0.01, 0.309, 0.8792], ["N", "2i", 0.3404, 0.3196, 0.5267], ["N", "2i", 0.4929, 0.8088, 0.8915]], "relaxed_in": "r²SCAN", "starting_structure": "a calculated one from the Materials Project"}, "values": {"host_band_gap_eV": 2.78, "stable_charges": [1, 0], "further_charges_may_be_stable": true, "transition_levels": [{"charges": "+1/0", "above_valence_band_eV": 2.74, "below_conduction_band_eV": 0.04, "kind": "shallow donor"}], "formation_energy_with_fermi_level_at_valence_band_top_eV": {"+1": -0.96, "0": 1.78}, "formation_energy_with_fermi_level_in_mid_gap_eV": 0.43, "growth_for_these_energies": {"favours_the_defect": "most", "chemical_potentials_from_elements_at_0_K_eV": {"S": -3.35, "N": -2.31}, "in_equilibrium_with": ["the phases into which the crystal would decompose, in its place", "elemental Mg", "solid Mg₃N₂ from the Materials Project", "solid MgS from the Materials Project"]}}, "ground_state": {"method": "r²SCAN", "program": "our DFT code", "energy_above_hull_meV_per_atom": 34, "magnetic_order": "none"}, "notes_on_the_results": {"notes": ["Charges from +1 to −1 were calculated, in a supercell of 72 atoms whose images lie 10.2 Å apart. There, at one mean-value k-point, away from Γ, VASP relaxed twelve defect structures with PBEsol, and then, with r²SCAN, the best at each charge that the defect held. A relaxation stops, often at its first step in the second functional, once it is predicted to gain under 4 meV more in the first or 8 meV in the second, and that gain is counted. One that runs out of steps may have up to 50 meV left. The size correction (after Kumagai and Oba) uses a static permittivity of 11.7 to 13.0 by axis. Of three sites it is on the one that is lowest at a charge of +1, by 0.69 and 0.79 eV in PBEsol. Its other charges were started only there, and on another site its levels may differ. Of the four sites that N has, only three were calculated.", "The level (+1/0) is shallow: no deeper state of its electron was found by a search that began in PBEsol, and a hydrogen-like model with a calculated band mass of 0.48 free-electron masses binds it by roughly 0.043 eV.", "At a charge of +1, it has 1 Ti at 2.26 Å and 3 Mg at 2.32 to 2.41 Å, where N had 1 Ti at 1.89 Å and 3 Mg at 2.05 to 2.11 Å.", "These energies put the crystal 34 meV per atom above its competing phases of other formulas, so it is taken as level with them, which narrows the chemical potentials' range or fixes them.", "At a charge of −1 the extra electrons spread widely from each of the search's usual starting structures that settled in PBEsol, whose conduction band lies too low. So four distorted starting structures were relaxed again at a k-point where that band lies 0.61 eV higher. None gave a settled structure with those electrons localised in the gap. A DX centre isn't ruled out.", "N₂ is taken as no richer than at 1000 K and 1 bar, and all else is at 0 K. With the Fermi level less than 0.96 eV above the valence-band top its energy is below zero, so it would form until it had pushed the Fermi level back. The supercell's shape and volume were held, and the strain around this S reaches its images, so the formation energies may be too high or too low.", "Only the nearest neighbours are listed, so longer bonds may be left out. HSE06 often makes so wide a gap too narrow, by a few tenths of an eV or, in the widest, by over 2 eV, so levels may lie further from one edge or both than is given, and one just inside the true gap may be missed. The edges' error also passes into the formation energies of charged states, and of those with a shallow or localised carrier."], "on_the_method": {"known_error": "Twenty donors' levels were 0.15 eV from measured ones on average, but the seven deeper than 0.1 eV were 0.4 off and the worst 1.4; formation energies were 0.5 eV off for Schottky and Frenkel pairs, nearly all in halides, and a like calculation of neutral oxygen vacancies was 0.8 eV off."}}, "run_times": {"this_property": ["Our DFT code, r²SCAN single point (18 atoms, 60 k-points): 14 s on 4 vCPUs (Intel Xeon 6975P-C).", "Our DFT code, HSE06 single point with band energies (18 atoms, 60 k-points, bands at 1 k-point): 93 s on 16 vCPUs (Intel Xeon).", "Our DFT code, r²SCAN single point with band energies (18 atoms, 120 k-points, bands at 4 k-points): 26 s on 4 vCPUs (Intel Xeon Platinum 8488C).", "Our DFT code, r²SCAN DFPT Γ-point phonons, permittivity and Born charges with their ground state (18 atoms, 75 k-points, further k-points of its own for the field's response): 61 s on 16 vCPUs (AMD EPYC).", "pydefect, finite-size charge corrections, 12 runs: 3 to 4 s each on 4 vCPUs (AMD EPYC), summing to 37 s.", "Its runs, timed or not, include those on the perfect crystal, and any on an element, but not those behind its hull of competing phases."]}}